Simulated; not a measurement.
{"formula": "Sc2Mg2CuAu2Zn", "space_group": "P-4m2", "property": "Bader charges", "method": {"name": "r²SCAN, with Bader's analysis of the density", "program": "our DFT code", "known_error": "In our tests on over 100 crystals, our DFT code's and VASP's mean charges of an element differed by 0.01 e in the median, and by about 0.3 e at most, in perchlorates, where our DFT code's match a calculation with all the electrons."}, "notes": ["A Bader charge is not an oxidation state: in a salt it's usually smaller, and in an alloy it also counts how the atoms share the space.", "Our own script averages the atoms' charges, and gives any maximum of the density on a bond between two like atoms of a non-metal or metalloid to those atoms.", "Electrons between the atoms, as in an electride, count as an atom's unless the density has a maximum there.", "The values leave out spin–orbit coupling."], "values": {"mean_charges_e": {"Sc": 1.57, "Mg": 1.57, "Cu": -1.06, "Au": -2.17, "Zn": -0.88}, "mean_basin_volumes_Å3": {"Sc": 11.2, "Mg": 5.9, "Cu": 21.5, "Au": 31.4, "Zn": 21.9}}, "structure": {"cell": {"a": 4.621, "c": 6.576}, "sites": [["Sc", "2g", 0, 0.5, 0.245], ["Mg", "2g", 0, 0.5, 0.7536], ["Cu", "1a", 0, 0, 0], ["Au", "1b", 0.5, 0.5, 0], ["Au", "1d", 0, 0, 0.5], ["Zn", "1c", 0.5, 0.5, 0.5]], "relaxed_in": "r²SCAN", "starting_structure": "a calculated one from the Open Quantum Materials Database"}, "ground_state": {"method": "r²SCAN", "program": "our DFT code", "energy_above_hull_meV_per_atom": 17, "magnetic_order": "none"}, "run_times": {"this_property": ["Our DFT code, r²SCAN single point with Bader charges (8 atoms, 640 k-points): 35 s on 4 vCPUs (AMD EPYC)."]}}